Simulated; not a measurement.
{"formula": "Sc4GeCBi", "space_group": "Cmcm", "property": "optical response and colour of a metal", "method": {"name": "r²SCAN", "program": "dft", "known_error": "In our tests on 21 metals, its reflectance near 633 nm missed the measured one by 4 percentage points in the median, but by 19 to 28 in copper, TiN and AuAl₂, and in an earlier test by 38 in VN."}, "notes": ["The spectrum is that of independent particles, without local fields or spin–orbit coupling. The free electrons' damping isn't calculated, but taken as 0.1 eV. The transitions between bands are smeared by 0.1 eV, and their lifetimes, which would smooth peaks and dips, are left out.", "A reflectance is a flat surface's at normal incidence, and the colour is that of its mirror reflection in daylight. They and ε are means over polarisations. The film is free-standing and has that mean ε, and the sunlight is AM1.5G. The sphere is far smaller than the wavelength, and a value for a range is a mean over photon energy. The dip is the lowest clear local minimum from 390 to 750 nm, and its place is only rough.", "The lowest plasmon is taken as the first energy at which ε₁ rises through zero with an ε₂ under 2, or under 5 if that zero is sharp. The strongest peak of energy loss can lie far higher. Over 8 eV ε₁ often grazes zero, so the plasmon can be many eV wide, and another zero could have counted. Its energy hasn't been tested against measurement."], "values": {"unscreened_plasma_energy_of_free_electrons_eV": 2.18, "least_unscreened_plasma_energy_over_polarisations_eV": 2.11, "polarisation_of_plasmon_and_onset": "none, as they are those of the mean ε", "lowest_plasmon_eV": 15.31, "interband_onset_eV": null, "reflectance_percent": {"450 nm": 42, "550 nm": 45, "633 nm": 43, "650 nm": 43}, "permittivity_at_633_nm": {"ε1": 9.7, "ε2": 15}, "dip_in_reflectance": {"wavelength_nm": 480, "reflectance_percent": 40}, "interband_ε2": {"0.5 eV": 19, "0.75 eV": 20, "1 eV": 20, "1.25 eV": 14, "1.5 eV": 13, "2 eV": 15, "3 eV": 13, "5 eV": 8.7}, "colour_CIELAB": {"L*": 72, "a*": -1, "b*": 3, "C*": 3}, "sunlight_absorbed_by_an_opaque_piece_percent": 56, "daylight_through_a_10_nm_film_percent": 29, "width_of_hyperbolic_range_eV": 0.0, "absorption_of_a_small_sphere_in_water_um2_per_um3": {"400 to 700 nm": 13, "700 to 1350 nm": 5.9}, "mean_interband_ε2_from_800_to_2500_nm": 17}, "structure": {"cell": {"a": 6.25, "b": 14.603, "c": 6.264}, "sites": [["Sc", "4c", 0, 0.0878, 0.25], ["Sc", "4c", 0, 0.4002, 0.25], ["Sc", "8d", 0.25, 0.25, 0], ["Ge", "4c", 0, 0.888, 0.25], ["C", "4c", 0, 0.246, 0.25], ["Bi", "4c", 0, 0.6012, 0.25]], "relaxed_in": "r²SCAN", "starting_structure": "a calculated one from the Alexandria database"}, "ground_state": {"method": "r²SCAN", "program": "dft", "energy_above_hull_meV_per_atom": 20, "magnetic_order": "none"}, "notes_on_the_results": {"notes": ["The free electrons' plasma energy is 2.18 eV (2.1 along a, 2.2 along b and 2.2 along c). The mean ε₁ first rises through zero at 0.52 eV, but with an ε₂ of 22 that is too damped to count as a plasmon. The lowest zero that is sharp, or has little loss, is the plasmon at 15.31 eV.", "Up to 8 eV, the mean ε₂ of the transitions between bands has a local peak of 16 at 2.2 eV. It is already over 1 at 0.3 eV, the lowest energy that is looked at, so no onset is given. A clear window, in which it stays under 1 just above the plasmon, is looked for only where the plasmon lies under 5 eV.", "The absorption of a small sphere of it in water has no strong, clear peak between 0.5 and 5 eV, but rises to 56 μm² per μm³ by 5 eV. The sphere's plasmon needs ε₁ near −3.5 and a small ε₂.", "From 4.13 eV to 5.34 eV, ε₁ is negative for one polarisation and positive for another, and that is the widest of several such stretches. But to count as hyperbolic it has to be larger in size than ε₂ in both, and no such range is 0.05 eV wide. Within that stretch it comes nearest at 4.66 eV, where ε is −2.9 + 11i along a, 2.5 + 9.8i along b and −1.3 + 9.5i along c."]}, "run_times": {"this_property": ["r²SCAN single point with independent-particle optics (14 atoms, 200 k-points, 100-point k-mesh for the optics, 201 bands, k·p interpolation between the k-points): 1.9 min on 4 vCPUs (AMD EPYC)."]}}